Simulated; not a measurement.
{"material": "amorphous Al₆₄Zn₃₆ oxide", "family": "silicate glasses and oxynitrides", "design": {"base": "Al", "second": "Zn", "second_percent": 36, "third": null, "third_percent": 0, "fourth": null, "fourth_percent": 0, "nitrogen": 0}, "nominal_atomic_percent": {"Al": 27.59, "O": 56.9, "Zn": 15.52}, "method": "One cell of this glass, which learned potentials quenched from the melt and DFT then relaxed. One cell's values scatter about the glass's. Springs kept the hot anions from pairing. So fast a quench leaves more disorder than a real glass has, and the composition may really crystallise or unmix. VASP then calculated the cells in r²SCAN+rVV10 at one k-point, without spin. A cell counts as relaxed if no force is over 0.15 eV/Å. A learned potential proposes how the ions follow a strain or a field, and directions in which it slides are pinned. That can leave one cell's modulus a fifth too high. The moduli are Voigt's averages, an upper bound. Neighbours are counted within 1.32 times the cation's usual distance to its three nearest anions, and their means are over the cations. The mean bond length averages each kind of bond's median. The formation energy is from the elements' crystals and molecules, whose runs had their own cutoff and k-meshes, with no correction. The electrons' responses are plain r²SCAN's. The spectrum is of independent electrons on a finer mesh, with the empty bands raised by HSE06's shift. Tauc's line is fitted where α is 30,000 to 200,000 per cm, and no gap is given where it ends well below the cells' lowest transitions. The index is at 633 nm, from ε∞ in a finite field, with that spectrum's dispersion.", "check_against_measurements": {"summary": "Against measurements on dense films and bulk glasses of oxides and oxynitrides, this method's mean error, and its root-mean-square error in a change, were: density 1% low and 5% (45 cases); Young's modulus 18% low and 21% (29 cases); index 1% high and 3% (34 cases); dielectric constant κ 3% low and 37% (76 cases); Tauc gap 13% low and 23% (31 cases, and 1 with no value). Over amorphous materials of all sorts, they were 1% high and 2% for 50 bond lengths, and 1% high and 13% for 53 coordination numbers. No formation energy or thermal conductivity was compared.", "properties": {"density": {"bar": "met", "least_change_taken_as_resolved": "12%"}, "Young's modulus": {"bar": "missed, with an error in a change of 21% (23% among films), against a bar of 11% and 64% for predicting no change", "least_change_taken_as_resolved": "26%"}, "refractive index": {"bar": "missed, with an error in a change of 4.1% among films, against a bar of 3.5% and 19% for predicting no change", "least_change_taken_as_resolved": "7%"}, "dielectric constant κ": {"bar": "missed, with an error in a change of 37% (45% among films), against a bar of 15% and 90% for predicting no change", "least_change_taken_as_resolved": "45%"}, "Tauc gap": {"bar": "missed, with an error in a change of 23%, against a bar of 9% and 39% for predicting no change", "least_change_taken_as_resolved": "26%"}, "mean bond length": {"bar": "missed, with an error in a change of 2.7% among films, against a bar of 2% and 22% for predicting no change", "least_change_taken_as_resolved": "4%"}, "mean coordination number": {"bar": "missed, with an error in a change of 13% (15% among films), against a bar of 10% and 69% for predicting no change", "least_change_taken_as_resolved": "17%"}}}, "atoms_in_the_cell": {"Al": 28, "O": 58, "Zn": 16}, "density_g_per_cm3": 3.792, "youngs_modulus_gpa": 111.195, "mean_coordination": 4.295, "mean_bond_length_angstrom": 1.855, "formation_energy_ev_per_atom": -2.702, "static_dielectric_constant": 8.517, "refractive_index": 1.736, "bulk_modulus_gpa": 88.015, "shear_modulus_gpa": 43.118, "electronic_dielectric_constant": 2.951, "hse06_gap_between_levels_at_gamma_ev": 3.987, "failures": [], "structure_from_the_learned_potential": {"cubic_cell_side_angstrom": 10.59, "positions_angstrom": {"Al": [[4.874, 6.54, 3.296], [9.953, 7.804, 5.941], [10.246, 4.244, 9.655], [8.346, 2.768, 1.842], [3.001, 10.253, 9.554], [1.252, 9.289, 4.508], [4.675, 7.805, 9.18], [0.137, 9.61, 1.581], [4.942, 9.14, 1.36], [2.337, 5.892, 10.341], [5.588, 4.248, 1.115], [8.151, 4.963, 5.72], [7.3, 7.85, 10.241], [8.183, 1.987, 9.404], [8.838, 10.272, 4.168], [4.74, 4.843, 8.972], [0.561, 5.765, 7.627], [3.124, 1.269, 4.872], [1.759, 3.951, 5.556], [3.87, 9.452, 6.654], [7.649, 2.514, 4.636], [7.92, 10.426, 1.154], [7.803, 5.774, 2.643], [0.652, 2.306, 1.293], [7.903, 5.218, 10.428], [7.469, 7.092, 7.672], [0.063, 5.874, 4.149], [9.749, 2.8, 7.033]], "O": [[0.587, 2.805, 10.194], [1.921, 5.346, 6.613], [10.264, 4.258, 7.869], [1.564, 0.588, 4.305], [6.177, 1.893, 5.425], [0.792, 7.381, 4.693], [9.476, 1.541, 8.253], [5.062, 2.572, 0.953], [10.114, 9.399, 5.041], [8.328, 1.501, 0.526], [3.918, 9.265, 8.415], [8.254, 6.527, 9.161], [4.074, 0.741, 3.485], [0.193, 7.505, 7.503], [6.89, 5.756, 6.628], [10.01, 2.701, 2.448], [3.384, 4.499, 10.041], [6.033, 4.927, 10.131], [6.12, 10.505, 1.333], [6.382, 8.063, 8.57], [2.27, 2.705, 1.854], [7.345, 4.238, 1.585], [4.404, 6.338, 8.153], [4.561, 5.1, 2.262], [8.4, 3.694, 9.518], [9.483, 6.256, 2.959], [1.461, 9.141, 2.708], [7.888, 4.301, 4.12], [7.635, 6.636, 1.018], [5.551, 8.081, 0.168], [0.909, 5.677, 9.377], [4.25, 8.047, 2.574], [4.909, 3.74, 7.611], [9.222, 10.106, 2.391], [8.17, 3.294, 6.4], [9.627, 4.952, 0.53], [6.628, 1.498, 8.81], [3.542, 1.384, 9.307], [8.262, 7.973, 6.372], [0.442, 2.823, 5.862], [2.49, 8.877, 5.743], [1.796, 5.974, 1.457], [8.241, 9.302, 10.503], [7.219, 9.719, 4.103], [0.257, 8.248, 0.492], [9.711, 5.822, 5.699], [8.971, 1.304, 4.831], [5.312, 8.944, 5.866], [1.349, 10.09, 9.041], [6.596, 6.653, 3.626], [3.542, 10.071, 0.676], [7.302, 1.939, 2.964], [4.088, 6.131, 4.818], [0.812, 0.563, 1.05], [1.313, 4.655, 3.997], [3.737, 0.591, 6.382], [3.066, 7.469, 10.181], [3.126, 2.91, 5.472]], "Zn": [[10.346, 6.537, 1.212], [2.558, 0.363, 2.253], [5.53, 1.463, 2.569], [4.957, 5.544, 6.393], [2.626, 4.544, 2.537], [0.433, 8.369, 9.185], [5.904, 0.048, 5.169], [2.537, 6.935, 5.575], [3.163, 2.704, 0.126], [2.516, 7.845, 1.555], [6.816, 8.043, 4.996], [3.767, 2.191, 7.431], [6.433, 2.546, 7.21], [0.093, 1.91, 4.179], [5.453, 1.122, 10.241], [0.393, 1.043, 9.337]]}}, "structure_relaxed_by_dft": {"cubic_cell_side_angstrom": 10.612, "positions_angstrom": {"Al": [[4.884, 6.555, 3.302], [9.975, 7.819, 5.957], [10.265, 4.261, 9.679], [8.362, 2.772, 1.849], [3.012, 10.272, 9.58], [1.251, 9.306, 4.52], [4.685, 7.819, 9.195], [0.135, 9.639, 1.582], [4.946, 9.161, 1.361], [2.342, 5.908, 10.362], [5.602, 4.263, 1.12], [8.167, 4.971, 5.723], [7.304, 7.859, 10.265], [8.21, 1.991, 9.43], [8.855, 10.29, 4.172], [4.749, 4.853, 8.99], [0.57, 5.775, 7.65], [3.129, 1.27, 4.889], [1.769, 3.967, 5.561], [3.881, 9.471, 6.671], [7.669, 2.513, 4.642], [7.927, 10.45, 1.167], [7.817, 5.784, 2.646], [0.656, 2.316, 1.295], [7.916, 5.226, 10.45], [7.486, 7.096, 7.691], [0.061, 5.895, 4.154], [9.778, 2.814, 7.052]], "O": [[0.595, 2.824, 10.217], [1.923, 5.359, 6.623], [10.29, 4.273, 7.892], [1.568, 0.585, 4.323], [6.204, 1.896, 5.445], [0.795, 7.399, 4.703], [9.51, 1.561, 8.281], [5.074, 2.588, 0.954], [10.128, 9.411, 5.046], [8.34, 1.503, 0.532], [3.935, 9.289, 8.436], [8.267, 6.531, 9.184], [4.083, 0.746, 3.502], [0.209, 7.514, 7.512], [6.906, 5.757, 6.642], [10.029, 2.704, 2.448], [3.389, 4.514, 10.061], [6.047, 4.931, 10.151], [6.122, 10.533, 1.327], [6.395, 8.061, 8.59], [2.274, 2.707, 1.865], [7.358, 4.242, 1.588], [4.415, 6.348, 8.165], [4.573, 5.118, 2.263], [8.424, 3.701, 9.544], [9.497, 6.272, 2.963], [1.454, 9.17, 2.717], [7.902, 4.305, 4.122], [7.631, 6.642, 1.018], [5.555, 8.1, 0.164], [0.907, 5.698, 9.403], [4.259, 8.062, 2.575], [4.919, 3.744, 7.633], [9.241, 10.133, 2.396], [8.202, 3.301, 6.402], [9.64, 4.973, 0.529], [6.654, 1.513, 8.83], [3.557, 1.38, 9.338], [8.282, 7.98, 6.395], [0.444, 2.847, 5.873], [2.497, 8.904, 5.752], [1.801, 5.99, 1.453], [8.241, 9.312, 10.549], [7.233, 9.739, 4.109], [0.275, 8.272, 0.498], [9.725, 5.837, 5.7], [8.993, 1.303, 4.832], [5.321, 8.958, 5.874], [1.358, 10.103, 9.067], [6.609, 6.664, 3.633], [3.53, 10.072, 0.685], [7.317, 1.94, 2.97], [4.093, 6.138, 4.824], [0.803, 0.571, 1.044], [1.317, 4.678, 4.005], [3.75, 0.589, 6.399], [3.072, 7.482, 10.186], [3.128, 2.914, 5.486]], "Zn": [[10.357, 6.564, 1.208], [2.563, 0.363, 2.264], [5.532, 1.479, 2.572], [4.967, 5.555, 6.4], [2.632, 4.56, 2.539], [0.483, 8.359, 9.206], [5.912, 0.049, 5.178], [2.546, 6.957, 5.59], [3.171, 2.713, 0.13], [2.508, 7.873, 1.559], [6.836, 8.059, 5.012], [3.78, 2.192, 7.45], [6.466, 2.57, 7.231], [0.097, 1.917, 4.191], [5.478, 1.14, 10.26], [0.402, 1.038, 9.374]]}}, "run_times": ["melt and quench on the learned potential PET-MAD-S 1.6 (with VASP's single points, to correct its pressure), 4 runs (102 atoms): 1,762 to 5,960 s each on 16 vCPUs (AMD EPYC, Intel Xeon).", "r²SCAN+rVV10 relaxation in VASP, 6 runs (100 to 102 atoms): 433 to 1,512 s each on 16 vCPUs (AMD EPYC, Intel Xeon).", "r²SCAN response to a field in VASP, 4 runs (100 to 102 atoms): 784 to 1,799 s each on 16 vCPUs (AMD EPYC, Intel Xeon).", "r²SCAN+rVV10 force constants in VASP, 4 runs (100 to 102 atoms): 1,095 to 1,668 s each on 16 vCPUs (AMD EPYC, Intel Xeon).", "r²SCAN+rVV10 elastic constants in VASP, 6 runs (100 to 102 atoms): 1,313 to 2,678 s each on 16 vCPUs (AMD EPYC, Intel Xeon).", "HSE06 levels in VASP, 4 runs (100 to 102 atoms): 151 to 302 s each on 16 vCPUs (AMD EPYC, Intel Xeon).", "r²SCAN optical spectrum in VASP, 4 runs (100 to 102 atoms): 692 to 1,859 s each on 16 vCPUs (AMD EPYC, Intel Xeon).", "melt and quench on the learned potential PET-MAD-S 1.6 (with VASP's single points, to correct its pressure), 2 runs (100 atoms): 5,817 to 6,513 s each on 4 vCPUs (AMD EPYC)."]}